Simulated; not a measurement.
{"title": "HF breaking the Si–Ge back bond of (*Ge)₂(*GeH)Si(OH), on Si₀.₅Ge₀.₅(100), with OH on each dimer's Si and H on its Ge, on alternate sides of the row, at site 4", "sort": "cleavage of a back bond", "process": "chemical etching, by neutral molecules or atoms in a vacuum, with no ions, light or solvent", "equation": "(*Ge)₂(*GeH)Si(OH) + HF(g) → (*Ge)(*GeH)SiF(OH) + *GeH", "notation": "A star marks an atom that is bound to the rest of the solid, a dot a dangling bond, and (g) one molecule or atom in the gas.", "surface": "Si₀.₅Ge₀.₅(100), with OH on each dimer's Si and H on its Ge, on alternate sides of the row.", "molecules": ["HF, hydrogen fluoride"], "series": [{"series": "A molecule breaks one of a surface atom's bonds (the proton's relay: none; the surface: Si₀.₅Ge₀.₅(100), with OH on each dimer's Si and H on its Ge, on alternate sides of the row; the site: 4; the bond: to *Ge (a back bond); the atom's end groups: (OH); the atom's bonds to the solid: 3)", "what_changes": "the etchant", "here": "HF"}, {"series": "A molecule breaks one of a surface atom's bonds (the etchant: HF; the surface: Si₀.₅Ge₀.₅(100), with OH on each dimer's Si and H on its Ge, on alternate sides of the row; the site: 4; the bond: to *Ge (a back bond); the atom's end groups: (OH); the atom's bonds to the solid: 3)", "what_changes": "the proton's relay", "here": "none"}, {"series": "A molecule breaks one of a surface atom's bonds (the etchant: HF; the proton's relay: none; the surface: Si₀.₅Ge₀.₅(100), with OH on each dimer's Si and H on its Ge, on alternate sides of the row; the site: 4; the atom's end groups: (OH); the atom's bonds to the solid: 3; the kind of bond: one to the solid)", "what_changes": "the bond", "here": "to *Ge (a back bond)"}, {"series": "A molecule breaks one of a surface atom's bonds (the etchant: HF; the proton's relay: none; the atom's end groups: (OH); the atom's bonds to the solid: 3; the kind of bond: one to the solid)", "what_changes": "the surface and its site, and where an atom has unlike bonds the one that breaks", "here": "Si₀.₅Ge₀.₅(100), with OH on each dimer's Si and H on its Ge, on alternate sides of the row; site 4; (*Ge)₂(*GeH)Si(OH); bond to *Ge (a back bond)"}], "method": {"slab": "The slab was cut from the bulk crystal, with 7 atomic layers and an H-capped back. The lowest 2 layers and their H are held. The best arrangements from annealing with the learned potential PET-MAD-S were at most 0.01 eV lower in DFT. For this record DFT relaxed all but the 32 held atoms of the slab's 84 (Ge₂₈Si₂₈H₂₄O₄), in a periodic cell of 11.07 by 11.07 Å at 90° (1.22 nm²) that is 25 Å high. The cell's sides and the held atoms' places were set beforehand, with our DFT code, another plane-wave PAW code.", "dft": "Plane-wave PAW DFT in VASP 6.6.1, with a cutoff of 500 eV, a 2×2 mesh of k-points shifted from Γ by 0.5 and 0.5 of a step, Gaussian smearing of 0.01 eV and a dipole correction. Each gas is one molecule in a box, at the same cutoff. The PAW datasets are VASP's F_GW_new, Ge_GW, Ge_d, H_GW, O_GW_new and Si, whose projectors are applied in real space on slabs. Of an element's two, the one with the d shell as valence is for its atoms in the bonds that the search named, those that leave, those bound to N, O or F before the step, and a gas's. Structures were converged on r²SCAN+rVV10's own forces, to 0.03 eV/Å unless a doubt says otherwise, by our optimiser, in which a learned potential only chooses the next point. Each energy is then a single point from a fresh start, with its total moment held at a whole number. Where a closed shell on a slab had orbitals that polarise easily, or a narrow gap, a start with opposed moments was tried too, and a triplet if that won, if the gap was narrow or, in r²SCAN+rVV10, if one atom had filled and empty levels close together. A molecule with a small gap was tried at other total moments. Other methods began from r²SCAN+rVV10's moments, and on a slab kept an open shell's total. The lowest state is given, and that search can miss a lower one. The values in HSE06-D3(BJ), rev-vdW-DF2 and RPBE are such single points on r²SCAN+rVV10's structures, and not those methods' own minima or saddles. RPBE has no dispersion term, so can put a state that dispersion binds, as it does a large adsorbed molecule, far too high. Short launches in RPBE start each run, seed its spins, and print the charges of r²SCAN+rVV10's orbitals, which they then hold still. Their energies and forces, of which VASP can warn, aren't used. HSE06's exact exchange is on VASP's coarser grid (PRECFOCK = Fast), which by an estimate puts about 1% of such cases off by 0.02 to 0.05 eV, or over 10% of a small value.", "search": "Paths were searched with the potential PET-MAD (PET-MAD-S 1.6, learned from r²SCAN without spin), with D3(BJ) added. From 2 choices of reacting atoms it relaxed 175 poses with the bonds half made, tried to climb from 25 of them to saddles, and drove the bonds from 16 other starts, and found 40 paths, repeats included. 7 of the lowest paths were then tried in DFT. The record gives one that runs downhill from the gas if there is one, and otherwise the lowest, preferring those without side reactions. Each saddle has a negative curvature in DFT, and was followed down on both sides. A lower path, or another reaction altogether, may exist. Any barrier between the gas and the path's start wasn't searched for in DFT. Beside those counts, a second search from 32 new starts, with another learned potential, offered DFT two further paths. The path that is given came from it. The lowest product was also sought by a second search, from new starts.", "clusters": "A value “on a cluster” is the slab's in HSE06-D3(BJ), plus the named method's less HSE06-D3(BJ)'s on H17FGe6OSi3, which is cut from each structure around the reacting atoms, with H on its 13 cut bonds. A gas is its own cluster. Those runs are PySCF's, all-electron and scalar-relativistic (X2C), with density fitting and no counterpoise correction. The functionals are in x2c-TZVPPall with added diffuse functions, and the VV10 and rVV10 terms are evaluated on densities that were converged without them. Whatever the cluster leaves out, such as most of a molecule's binding by dispersion, stays the hybrid's. As a test of the cut, the change from r²SCAN+rVV10 to HSE06-D3(BJ) in the barrier differs by 0.00 eV between cluster and slab, or 0% of that value. In six steps of deposition, ωB97M-V's values on a cluster lay a mean 0.07 eV (6%) from its values on the whole slab in our DFT code, mostly binding more, and 0.19 eV (25%) for one adsorption.", "zero_point_terms": "They are harmonic, from the vibrations of 13 atoms at and around the reacting bonds, with all the others held. DFT's are from central differences of 0.03 Å, which soften the turning of an X–H, so that a free H₂'s or HF's reads up to about 200i cm⁻¹. "}, "known_errors": ["Where 17 saddles from the same search were set against experiments, mostly for small molecules on silicon and metals, r²SCAN+rVV10's energy from the gas was off by 0.38 eV on average (70% of their mean size), and too low in 16. Against seven measured activation energies of eliminations from silanes, halodisilanes and germanes in the gas, r²SCAN+rVV10 with zero-point terms was off by 0.18 eV on average (8%), and missed our mark on the changes between like reactions (0.28 eV off, or about 100% of their mean size). On those molecules ωB97M-V (7%) and CCSD(T) (5%) met our marks. The highest step of one atom's removal didn't predict the measured activation energies of eight whole etches of Si and SiO₂, and missed our mark. Three of those, all by halogens or their atoms, had a stage for which no path to a stable product was found, and the other five were off by 0.8 eV on average (about 80%). These checks, and any counts of repeated searches, are from calculations in our DFT code, another code. The quickest 26 of 28 steps that were searched afresh in both codes had the same sort of outcome, though in one a search found only a part of the path. Their r²SCAN+rVV10 barriers and other energies differed by a mean 0.018 eV (under 2%), and by at most 0.05 eV but for two reaction energies (0.13 and 0.28 eV), whose searches probably found different products. The other 2 weren't compared.", "In a random 44 steps with a whole barrier, a harder search from another seed moved that by a mean 0.04 eV (3%), and lowered no highest saddle by over 0.05 eV, but in two it found only a barrier 0.3 or 0.5 eV (5 or 48%) higher. Of eight with a partial or stray path, it lowered one by 1.05 eV (75% of those barriers' mean). Of 11 with no barrier, it gave a saddle in one. ", "Energies are electronic ones, extrapolated to no smearing, with no zero-point, thermal or entropy terms and no spin–orbit coupling. They hold for this slab and coverage, and the slab's size wasn't varied for this case."], "doubts": ["The alloy is one random arrangement, with each layer half Ge and every dimer Si–Ge, whereas Ge gathers at a real face."], "reacting_bonds": {"mechanism_searched": "The reacting Si atom gains F, and the Ge atom from which it parts gains H.", "site_and_mechanism": "directly", "bonds_to_form": ["Si53–F85", "Ge46–H86"], "bonds_to_break": ["F85–H86", "Si53–Ge46"]}, "outcome": "One saddle was found on the path.", "values": [{"quantity": "barrier", "definition": "The energy of the saddle less that of the path's start.", "eV": {"r²SCAN+rVV10": 1.73, "HSE06-D3(BJ)": 1.92, "rev-vdW-DF2": 1.64, "RPBE": 1.74, "ωB97M-V on a cluster": 1.97}, "agreement": "The slab's 3 methods with dispersion span 0.28 eV, or 16% of r²SCAN+rVV10's value.", "zero_point_term_to_add_eV": {"r²SCAN+rVV10": -0.16}}, {"quantity": "saddle's energy from the gas", "definition": "The energy of the saddle less that of the reactants apart. It's negative where the saddle lies below the gas's level.", "eV": {"r²SCAN+rVV10": 1.03, "HSE06-D3(BJ)": 1.28, "rev-vdW-DF2": 0.98, "RPBE": 1.4, "ωB97M-V on a cluster": 1.31}, "agreement": "The slab's 3 methods with dispersion agree on the sign, and span 0.30 eV, or 29% of r²SCAN+rVV10's value. RPBE, without dispersion, has the same sign as r²SCAN+rVV10.", "zero_point_term_to_add_eV": {"r²SCAN+rVV10": -0.06}}, {"quantity": "reverse barrier", "definition": "The energy of the saddle less that of the path's end.", "eV": {"r²SCAN+rVV10": 1.76, "HSE06-D3(BJ)": 1.8, "rev-vdW-DF2": 1.55, "RPBE": 1.54, "ωB97M-V on a cluster": 2.0}, "agreement": "The slab's 3 methods with dispersion span 0.25 eV, or 14% of r²SCAN+rVV10's value.", "zero_point_term_to_add_eV": {"r²SCAN+rVV10": -0.08}}, {"quantity": "adsorption energy", "definition": "The energy of the path's start less that of the reactants apart. It's negative where the gas binds, before it reacts. Only places near the reacting sites were searched.", "eV": {"r²SCAN+rVV10": -0.7, "HSE06-D3(BJ)": -0.64, "rev-vdW-DF2": -0.66, "RPBE": -0.35, "ωB97M-V on a cluster": -0.66}, "agreement": "The slab's 3 methods with dispersion agree on the sign, and span 0.06 eV, or 9% of r²SCAN+rVV10's value. RPBE, without dispersion, has the same sign as r²SCAN+rVV10.", "zero_point_term_to_add_eV": {"r²SCAN+rVV10": 0.1}}, {"quantity": "reaction energy", "definition": "The energy of the path's end less that of the reactants apart. It's negative where the step releases energy. The product is the minimum in which this path ends, and may not be the lowest.", "eV": {"r²SCAN+rVV10": -0.74, "HSE06-D3(BJ)": -0.52, "rev-vdW-DF2": -0.57, "RPBE": -0.15, "ωB97M-V on a cluster": -0.69}, "agreement": "The slab's 3 methods with dispersion agree on the sign, and span 0.22 eV, or 30% of r²SCAN+rVV10's value. RPBE, without dispersion, has the same sign as r²SCAN+rVV10.", "zero_point_term_to_add_eV": {"r²SCAN+rVV10": 0.02}}, {"quantity": "reaction energy to the lowest product found", "definition": "The same equation's energy, to the lowest product of a separate search over sites and conformers, which a learned potential proposed and DFT relaxed. No path to that product was calculated. This case's series take this value. Its route or site: directly. In it Ge45 is bonded to H86, Si37, Si40 and Ge52; Si53 is bonded to F85, O79, Ge50 and Ge46; F85 is bonded to Si53; H86 is bonded to Ge45.", "eV": {"r²SCAN+rVV10": -0.9, "HSE06-D3(BJ)": -0.68, "rev-vdW-DF2": -0.77, "RPBE": -0.36}, "agreement": "The slab's 3 methods with dispersion agree on the sign, and span 0.22 eV, or 24% of r²SCAN+rVV10's value. RPBE, without dispersion, has the same sign as r²SCAN+rVV10."}], "rate_constants": {"about": "log₁₀ of rates in s⁻¹ over one saddle at one site, by harmonic transition-state theory. Each takes its method's energies, and r²SCAN+rVV10's quantum vibrations of the atoms that the zero-point terms cover, with those under 50 cm⁻¹ raised to that. The spread is that of the methods with dispersion. It isn't the whole error, since tunnelling, other paths, anharmonic motion and the other atoms' entropy are left out. None is given where a barrier is too low for the theory, or from a molecule that the method binds by under 3kT. They haven't been checked against measurements, and aren't rates of growth or etching.", "tables": [{"of": "From the gas over the saddle. It's for a free site and an ideal gas at 1 Torr, and holds while adsorbed molecules mostly desorb again. None is given where they would mostly fill the site.", "rates": [{"celsius": 25, "log10_per_second": {"r²SCAN+rVV10": null, "HSE06-D3(BJ)": -17.7, "rev-vdW-DF2": null, "RPBE": -19.6, "ωB97M-V on a cluster": -18.2}}, {"celsius": 250, "log10_per_second": {"r²SCAN+rVV10": -6.5, "HSE06-D3(BJ)": -9.0, "rev-vdW-DF2": -6.1, "RPBE": -10.1, "ωB97M-V on a cluster": -9.3}, "spread_in_decades": 3.2}, {"celsius": 600, "log10_per_second": {"r²SCAN+rVV10": -2.7, "HSE06-D3(BJ)": -4.2, "rev-vdW-DF2": -2.5, "RPBE": -4.9, "ωB97M-V on a cluster": -4.4}, "spread_in_decades": 1.9}]}, {"of": "From the path's start over the saddle. The molecule can desorb instead, so this doesn't rank gases by how readily they react.", "rates": [{"celsius": 25, "log10_per_second": {"r²SCAN+rVV10": -14.1, "HSE06-D3(BJ)": -17.3, "rev-vdW-DF2": -12.6, "RPBE": -14.3, "ωB97M-V on a cluster": -18.2}, "spread_in_decades": 5.6}, {"celsius": 250, "log10_per_second": {"r²SCAN+rVV10": -2.5, "HSE06-D3(BJ)": -4.3, "rev-vdW-DF2": -1.6, "RPBE": -2.6, "ωB97M-V on a cluster": -4.8}, "spread_in_decades": 3.2}, {"celsius": 600, "log10_per_second": {"r²SCAN+rVV10": 3.7, "HSE06-D3(BJ)": 2.6, "rev-vdW-DF2": 4.2, "RPBE": 3.6, "ωB97M-V on a cluster": 2.3}, "spread_in_decades": 1.9}]}, {"of": "Backwards from the path's end over the saddle.", "rates": [{"celsius": 25, "log10_per_second": {"r²SCAN+rVV10": -15.6, "HSE06-D3(BJ)": -16.2, "rev-vdW-DF2": -12.0, "RPBE": -11.9, "ωB97M-V on a cluster": -19.7}, "spread_in_decades": 7.7}, {"celsius": 250, "log10_per_second": {"r²SCAN+rVV10": -3.3, "HSE06-D3(BJ)": -3.6, "rev-vdW-DF2": -1.2, "RPBE": -1.1, "ωB97M-V on a cluster": -5.6}, "spread_in_decades": 4.4}, {"celsius": 600, "log10_per_second": {"r²SCAN+rVV10": 3.4, "HSE06-D3(BJ)": 3.2, "rev-vdW-DF2": 4.6, "RPBE": 4.6, "ωB97M-V on a cluster": 2.0}, "spread_in_decades": 2.6}]}]}, "states": {"about": "All of these are r²SCAN+rVV10's, unless a key names another method. An atom's number is its place in the cell, and a bonded neighbour is any atom within about 1.3 times the sum of the covalent radii, which at a saddle can be a mere contact. Energies count from the surface before the step, with any arriving gas far away. An imaginary wavenumber is from DFT's curvature along a direction that the optimiser's model gave, so its size is roughly a lower limit. Stiff vibrations are the harmonic ones above 1300 cm⁻¹, of the atoms around the reacting bonds alone. A slab's gap and edges are those of the whole thin slab at its k-points, surface states and underside included, so they aren't the material's own. Those points omit Γ, so they can overstate even the slab's gap, and serve only to compare states. Where a molecule has no bound empty level, its LUMO is a state of its box. The dipole is the whole cell's, and is positive where its positive end is on top. Bader's charges are left out where their basins were doubtful, and on a slab with covalent bonds between like atoms, where their signs can mislead. Hirshfeld's are on another scale, and are usually several times smaller. ", "in_order": [{"state": "the surface before the step", "is": "a minimum", "lengths_Å": {"Si53–Ge46": 2.38}, "stiff_vibrations_per_cm": [2058, 2069, 3805], "bonded_neighbours_Å": {"Ge46": "Si53 2.38, Ge38 2.44, Ge54 2.44, Ge33 2.45", "Si53": "O79 1.66, Ge46 2.38, Ge45 2.39, Ge50 2.46"}, "hirshfeld_charges_e": {"Ge46": -0.02, "Si53": 0.18}, "gap_eV": {"r²SCAN+rVV10": 1.49, "HSE06-D3(BJ)": 1.89}, "band_edges_from_the_vacuum_eV": {"r²SCAN+rVV10": {"highest_filled": -4.72, "lowest_empty": -3.23}, "HSE06-D3(BJ)": {"highest_filled": -4.99, "lowest_empty": -3.1}}, "dipole_e_Å": 0.22}, {"state": "the arriving gas", "is": "a molecule of HF", "lengths_Å": {"F85–H86": 0.92}, "stiff_vibrations_per_cm": [4055], "bonded_neighbours_Å": {"F85": "H86 0.92", "H86": "F85 0.92"}, "hirshfeld_charges_e": {"F85": -0.22, "H86": 0.22}, "homo_lumo_gap_eV": {"r²SCAN+rVV10": 9.72, "HSE06-D3(BJ)": 10.73}}, {"state": "the path's start", "is": "a minimum", "energy_eV": -0.7, "lengths_Å": {"Si53–F85": 3.73, "Ge46–H86": 4.04, "F85–H86": 0.96, "Si53–Ge46": 2.38}, "stiff_vibrations_per_cm": [2071, 2090, 3215, 3726], "bonded_neighbours_Å": {"Ge46": "Si53 2.38, Ge38 2.44, Ge54 2.44, Ge33 2.45", "Si53": "O79 1.65, Ge46 2.38, Ge45 2.40, Ge50 2.46", "F85": "H86 0.96", "H86": "F85 0.96"}, "hirshfeld_charges_e": {"Ge46": -0.01, "Si53": 0.19, "F85": -0.2, "H86": 0.13}, "gap_eV": {"r²SCAN+rVV10": 1.46, "HSE06-D3(BJ)": 1.86}, "dipole_e_Å": 0.13}, {"state": "the saddle", "is": "a saddle", "energy_eV": 1.03, "lengths_Å": {"Si53–F85": 2.08, "Ge46–H86": 1.74, "F85–H86": 1.33, "Si53–Ge46": 2.73}, "angles_deg": {"H86–F85–Si53": 58, "Ge46–Si53–F85": 78, "F85–H86–Ge46": 171, "Si53–Ge46–H86": 40}, "imaginary_wavenumber_per_cm": 790, "stiff_vibrations_per_cm": [2070, 2095, 3770], "bonded_neighbours_Å": {"Ge46": "H86 1.74, Ge54 2.43, Ge38 2.44, Ge33 2.47, Si53 2.73", "Si53": "O79 1.65, H86 1.79, F85 2.08, Ge45 2.38, Ge50 2.50, Ge46 2.73", "F85": "Si53 2.08", "H86": "Ge46 1.74, Si53 1.79"}, "hirshfeld_charges_e": {"Ge46": 0.02, "Si53": 0.24, "F85": -0.21, "H86": 0.01}, "gap_eV": {"r²SCAN+rVV10": 1.56, "HSE06-D3(BJ)": 1.96}, "dipole_e_Å": 0.09}, {"state": "the path's end", "is": "a minimum", "energy_eV": -0.74, "lengths_Å": {"Si53–F85": 1.61, "Ge46–H86": 1.54, "F85–H86": 2.25, "Si53–Ge46": 3.58}, "stiff_vibrations_per_cm": [2042, 2085, 2102, 3767], "bonded_neighbours_Å": {"Ge46": "H86 1.54, Ge38 2.41, Ge33 2.42, Ge54 2.43", "Si53": "F85 1.61, O79 1.67, Ge50 2.42, Ge45 2.47", "F85": "Si53 1.61", "H86": "Ge46 1.54"}, "hirshfeld_charges_e": {"Ge46": 0.04, "Si53": 0.32, "F85": -0.19, "H86": -0.09}, "gap_eV": {"r²SCAN+rVV10": 1.62, "HSE06-D3(BJ)": 2.03}, "dipole_e_Å": 0.12}]}, "structures": {"about": "Positions in Å of the reacting groups and the atoms that hold them, with the vacuum along +z. The minima and saddles are r²SCAN+rVV10's. The slab is periodic in its plane, so two bonded atoms may be printed a cell apart.", "the path's start": "Ge33 2.72 5.50 12.60; Ge38 -0.01 8.33 12.39; Ge45 -1.41 4.24 13.89; Ge46 1.30 6.99 13.94; Ge50 -2.25 7.76 15.16; Si53 -0.49 6.04 15.19; Ge54 2.26 8.88 15.14; O79 -0.07 5.64 16.73; F85 2.86 5.57 16.78; H86 3.82 5.59 16.77", "the saddle": "Ge33 2.76 5.50 12.59; Ge38 -0.06 8.32 12.40; Ge45 -1.46 4.22 13.83; Ge46 1.37 7.05 13.92; Ge50 -2.25 7.77 15.14; Si53 -0.64 5.87 15.34; Ge54 2.28 8.94 15.16; O79 -0.83 5.79 16.97; F85 0.95 4.59 15.68; H86 1.11 5.73 15.01", "the path's end": "Ge33 2.78 5.47 12.55; Ge38 -0.03 8.34 12.34; Ge45 -1.47 4.23 14.03; Ge46 1.40 7.04 13.78; Ge50 -2.42 7.93 15.19; Si53 -1.28 5.89 15.85; Ge54 2.25 8.86 15.14; O79 -2.42 5.47 17.00; F85 0.06 5.93 16.74; H86 0.39 6.14 14.52"}, "run_times": ["search for the step's paths with the learned potential PET-MAD and D3(BJ) (86 atoms): 1,780 s on 16 vCPUs (AMD EPYC).", "starts for a second search with the learned potential PET-MAD and D3(BJ) (86 atoms): 335 s on 8 vCPUs (AMD EPYC).", "searches for saddles and their ends with a learned potential, and not DFT (86 atoms): 98 s on one shared H100.", "single points on a second search's paths with the learned potential PET-MAD and D3(BJ) (86 atoms): 90 s on 4 vCPUs (AMD EPYC).", "search for the lowest product with the learned potential PET-MAD and D3(BJ) (86 atoms): 359 s on 16 vCPUs (AMD EPYC).", "first guesses at the step's saddles with the learned potential PET-MAD and D3(BJ) (86 atoms): 370 s on 16 vCPUs (AMD EPYC).", "relaxations with a learned potential, and not DFT (86 atoms): 16 s on one shared H100.", "checks of the proposed structures with the learned potential PET-MAD and D3(BJ) (86 atoms): 20 s on 8 vCPUs (AMD EPYC).", "single points of a molecule or a capped cluster in HSE06-D3(BJ), ωB97M-V, r²SCAN+rVV10, in a triple-zeta basis, in PySCF, 4 runs (26 to 28 atoms): 379 to 562 s each on 16 vCPUs (Intel Xeon).", "single points of a molecule or a capped cluster in HSE06-D3(BJ), ωB97M-V, r²SCAN+rVV10, in a triple-zeta basis, in PySCF (2 atoms): 10 s on 8 vCPUs (AMD EPYC)."]}